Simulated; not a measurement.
{"property": "adsorption energy", "adsorbate": "Al(NEt2)3", "adsorbate_name": "tris(diethylamido)aluminium", "adsorbate_formula": "C12H30AlN3", "surface": "α-cristobalite SiO₂(101) with 4.9 single silanols per nm²", "series": ["Adsorption of compounds of Al on α-cristobalite SiO₂(101) with 4.9 single silanols per nm², changing the ligands", "Adsorption of Al(NEt2)3 on the metals, nitrides and oxides that meet in selective deposition, changing the surface"], "definition": "The energy of the slab with one adsorbate, less those of the relaxed clean slab and the free adsorbate, so that a negative one means binding. It has no zero-point, thermal or spin–orbit term.", "method": "Plane-wave PAW DFT, with a dipole correction and Gaussian smearing of 0.01 eV, extrapolated to none. r²SCAN+rVV10 relaxed the slabs at a cutoff of 570 eV with the Γ point. rev-vdW-DF2, RPBE-D3, HSE06-D3 and ωB97M-V are self-consistent single points on those structures, at 510 eV (570 for ωB97M-V). D3 is the dftd3 library's, with zero damping for RPBE and Becke–Johnson damping for HSE06. The free adsorbate is in a box, at Γ, relaxed from a conformer that the learned potential OrbMol chose. The DFT code's cutoffs are the middle of a smooth edge, and its single points have its search for lower electronic states. The slab's runs have no spin, and that with the adsorbate was tested for a magnetic state.", "slab": "The slab was cut from the bulk crystal, with two sheets of tetrahedra. Its lowest layers are held at the bulk's places, and their cut bonds are capped with H. Its top was annealed with the learned potential PET-MAD-S 1.6, and r²SCAN+rVV10 then chose among several forms. Its cell has 64 O, 32 Si and 16 H, and one adsorbate on one side, which is 0.61 per nm².", "search": "The learned potential PET-MAD with D3 and another learned potential proposed poses from 240 starts and 48 further moves. DFT took a few steps in 12 trials, and went on to relax 10. The search was for the whole molecule, and didn't look for its reactions, whose products may lie much lower. Starts were put in contact, so a barrier may lie between the gas and a structure here.", "known_errors": "Against 14 measured energies of small molecules on hydroxylated silica, r²SCAN+rVV10 failed our check. It missed them by 0.51 eV on average (95% of their mean), mostly binding too strongly, and changes between like cases by 0.30 eV (326%). The other methods' errors in the energies were 83% in rev-vdW-DF2, 78% in RPBE-D3, 101% in HSE06-D3 and 93% in ωB97M-V. All but one of those cases set a powder against the best site of a small patch of glass, which has deep hollows and strained Si. They leave out additions across a Si–O bond, by a rule made after the first results. On quartz, the one crystal, r²SCAN+rVV10's error was 5%. None of those adsorbates had Al. In 76 adsorptions of molecules on silicon and, less often, its oxide and nitride, mostly weak ones, the mean differences from our values corrected to CCSD(T) were 8% (0.05 eV) for r²SCAN+rVV10, 10% for rev-vdW-DF2, 12% for ωB97M-V, 15% for RPBE-D3 and 17% for HSE06-D3. In 70 random cases, two searches that were at least as thorough as this one differed by over 0.05 eV in five (by up to 1.2 eV, or about 50%), and in a sixth only one of them found a minimum with the molecule whole. So a lower structure is missed in a few per cent or more. In 25 cases, 1.3 to 2 times the area moved the energy by 0.02 eV on average (1%), and 0.19 at most. In 27 cases on nine crystalline faces, a slab half as thick again moved it by 0.01 eV on average (1%) and 0.08 at most, but on rutile TiO₂(110) the thickness moved it by up to 0.3 eV (12%).", "notes": ["The energies count from a single molecule, but its vapour can be largely dimers or larger clusters, from which it would bind less strongly."], "adsorption_energy_eV": {"r²SCAN+rVV10": -1.56, "rev-vdW-DF2": -1.33, "RPBE-D3": -1.25, "HSE06-D3": -1.53, "ωB97M-V": -1.53}, "agreement": "The 5 functionals agree on the sign. They span 0.31 eV, or 20% of r²SCAN+rVV10's value.", "lower_product_from_another_start": {"about": "So in r²SCAN+rVV10 the whole adsorbate is at best metastable. The barrier to this wasn't calculated and may be high, and other products may lie lower.", "binding": "It has become C12H31AlN3 (with H from the slab, bonded to the surface's O). Within the slab 1 O–H bond opened.", "energy_from_the_same_zero_eV": {"r²SCAN+rVV10": -3.31, "rev-vdW-DF2": -3.02, "RPBE-D3": -3.04, "HSE06-D3": -3.3, "ωB97M-V": -3.3}}, "log10_of_the_desorption_rate_per_s": {"about": "Only an estimate, which takes the binding energy for the barrier. Its prefactor of 1e16 per second is assumed, and could be off by two or three powers of ten. Each 0.1 eV of error in the energy is about another, and r²SCAN+rVV10 mostly binds too strongly, so the true rate is probably higher, and may lie outside the range. A reaction may come first.", "150 °C": {"r²SCAN+rVV10": -3, "range_over_the_functionals": [-3, 1]}, "300 °C": {"r²SCAN+rVV10": 2, "range_over_the_functionals": [2, 5]}}, "in_r²SCAN+rVV10": {"geometry": {"about": "A bond here is a distance within 0.4 Å of the sum of two covalent radii, or 0.3 Å with H.", "binding": "Its Al is bonded to 1 O of the surface. It accepts 2 hydrogen bonds.", "bonds_to_the_surface": {"adsorbate Al (which had bonds to 3 N) to surface O (which had bonds to 1 H and 1 Si)": {"ang": [1.97], "bond_index_ICOBI": [0.36]}}, "hydrogen_bonds_ang": [{"surface O–H···N": 1.55}, {"surface O–H···N": 1.86}], "height_of_its_lowest_C_over_the_outermost_O_ang": 1.03, "its_most_changed_bonds_free_and_adsorbed_ang": {"Al–N": [[1.784, 1.859], [1.789, 1.856], [1.789, 1.822]], "C–N": [[1.457, 1.482], [1.457, 1.478], [1.452, 1.472], [1.457, 1.475]], "C–H": [[1.102, 1.092], [1.102, 1.098], [1.093, 1.089], [1.093, 1.096]]}, "angles_free_and_adsorbed_deg": {"at its bonded Al": [[117.4, 117.4, 125.2], [110.6, 115.9, 121.1]]}, "largest_move_in_the_slab_but_for_H_ang": {"O": 0.32}, "shortest_distance_to_its_periodic_images_ang": 4.45}, "parts_of_the_energy_eV": {"straining_the_slab": 0.67, "straining_the_adsorbate": 1.02, "between_its_periodic_images_without_the_slab": -0.02, "joining_the_two_in_those_shapes": -3.23}, "rVV10's_term_within_the_whole_eV": -0.73, "bader_charges_e": {"net_on_the_adsorbate's_atoms": 0.21, "at_its_closest_bonds_before_and_after": {"adsorbate Al (which had bonds to 3 N)": [2.46, 2.52], "surface O (which had bonds to 1 H and 1 Si)": [-1.45, -1.52]}}, "dipole_of_the_free_adsorbate_debye": 0.21, "shift_of_the_vacuum_level_on_adsorption_eV": -0.43, "other_relaxed_structures": [{"binding": "No atom of it is within bonding distance of the surface. It accepts 2 hydrogen bonds.", "energy_from_the_same_zero_eV": -1.24}], "structure": {"about": "In Å, from the slab's nearest atom, with z along the outward normal.", "cell_ang": [[12.857, 0.0, 0.0], [-2.052, 12.692, 0.0], [0.0, 0.0, 32.0]], "adsorbate": ["Al 2.07 0.93 1.38", "C 3.25 0.01 4.83", "C 3.35 -0.67 3.47", "N 3.46 0.24 2.34", "C 4.79 0.83 2.18", "C 5.82 -0.10 1.54", "H 4.10 0.65 5.04", "H 3.20 -0.74 5.63", "H 2.34 0.62 4.89", "H 2.47 -1.30 3.33", "H 4.21 -1.36 3.48", "H 5.18 1.17 3.15", "H 4.71 1.74 1.57", "H 5.93 -1.03 2.09", "H 5.55 -0.36 0.51", "H 6.80 0.38 1.50", "C 2.63 3.44 3.64", "C 1.43 3.20 2.72", "N 1.76 2.77 1.34", "C 2.67 3.73 0.68", "C 2.26 5.19 0.86", "H 3.25 4.26 3.29", "H 3.25 2.54 3.70", "H 2.28 3.69 4.64", "H 0.81 4.10 2.68", "H 0.80 2.43 3.17", "H 3.71 3.62 1.03", "H 2.68 3.50 -0.39", "H 2.43 5.54 1.88", "H 1.21 5.35 0.62", "H 2.87 5.82 0.20", "C -0.99 0.48 3.49", "C -0.73 0.67 2.00", "N 0.47 0.00 1.48", "C 0.38 -1.45 1.70", "C 1.43 -2.24 0.95", "H -1.27 -0.54 3.73", "H -1.81 1.13 3.81", "H -0.11 0.73 4.08", "H -0.66 1.73 1.76", "H -1.60 0.30 1.44", "H -0.62 -1.78 1.37", "H 0.43 -1.69 2.77", "H 1.39 -2.02 -0.11", "H 1.27 -3.31 1.07", "H 2.44 -2.02 1.31"], "nearest_atoms_of_the_slab": ["H 0.00 0.00 0.00", "H 0.28 3.14 0.26", "O 2.99 0.45 -0.29", "H 3.59 -0.20 0.11", "O 0.38 -2.09 -2.30", "O 0.91 5.05 -1.83", "O -0.52 0.05 -0.90", "O 5.20 6.30 -0.79", "O 2.01 1.78 -2.23", "O -0.51 3.43 -0.29", "O 3.63 -3.33 -0.74", "O 3.44 5.22 -2.50", "O 4.63 1.93 -1.76", "O 5.80 -1.42 -2.21", "Si 3.34 0.98 -1.85", "H 4.55 -3.31 -0.46", "O 6.73 -3.02 -0.42", "Si 1.97 5.82 -2.76", "Si -0.35 4.04 -1.77", "O 2.09 7.39 -2.41", "Si -0.51 -0.73 -2.28", "O 1.76 -4.26 -2.42", "Si 4.99 5.61 -2.25", "Si 0.28 -3.65 -2.69", "H 6.11 6.26 -0.45", "H -3.05 2.88 -0.34", "Si 7.10 -2.31 -1.84", "Si 3.32 -3.93 -2.21"]}}, "orbital_levels_from_the_vacuum_eV": {"about": "A thin slab's edges differ from a thick crystal's, and may be those of either face. An empty level within 1.2 eV of the vacuum is left out.", "r²SCAN+rVV10": {"clean_slab_over_the_whole_zone": {"highest_filled": -8.31, "lowest_empty": -1.59}, "free_adsorbate": {"highest_filled": -4.72}, "with_the_adsorbate_on_the_mesh": {"highest_filled": -4.78, "shares_of_those_on_the_adsorbate": [0.94]}}, "HSE06": {"clean_slab_over_the_whole_zone": {"highest_filled": -9.17, "lowest_empty": -1.4}, "free_adsorbate": {"highest_filled": -5.38}, "with_the_adsorbate_on_the_mesh": {"highest_filled": -5.42, "shares_of_those_on_the_adsorbate": [0.94]}}}, "runs_below": "They are those on the slab with its adsorbate, and any that ran out of memory. The references' had like inputs, and are left out with their warnings. The first steps were stopped after six on purpose, which the DFT code can call a failure.", "run_times": ["relaxations with a learned potential, and not DFT (158 atoms): 69 s on one shared H100.", "search for poses with the learned potential PET-MAD-S 1.6.0 and D3 (158 atoms): 2,536 s on 16 vCPUs (AMD EPYC).", "r²SCAN+rVV10 first steps from several poses in the DFT code, 4 runs (158 atoms): 238 to 413 s each on 8 vCPUs (AMD EPYC).", "r²SCAN+rVV10 relaxation, 10 runs (158 atoms): 234 to 848 s each on 8 vCPUs (AMD EPYC).", "run in the DFT code that needed more memory, 3 runs: 87 to 133 s each on 8 vCPUs (AMD EPYC).", "r²SCAN+rVV10 single point, 3 runs (158 atoms): 99 to 215 s each on 16 vCPUs (AMD EPYC).", "rev-vdW-DF2 and RPBE single points, 2 runs (158 atoms): 60 to 85 s each on 8 vCPUs (AMD EPYC).", "HSE06 single point (158 atoms): 13 s on one H200.", "ωB97M-V single point, 2 runs (158 atoms): 21 to 24 s each on one H200.", "HSE06 single point (158 atoms): 16 s on one H100."]}